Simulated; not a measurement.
{"formula": "BaCuTeF", "space_group": "P4/nmm", "property": "band gap", "method": {"name": "HSE06, without phonons or spin–orbit coupling, but for the values that name the coupling", "program": "dft", "known_error": "In our tests on 80 compounds of Cu or Ag, HSE06 missed the measured gap by 0.35 eV on average, and was usually too narrow."}, "notes": ["The change that spin–orbit coupling makes to the gap is from HSE06 made self-consistent with it."], "structure": {"origin_choice": 2, "cell": {"a": 4.42, "c": 9.425}, "sites": [["Ba", "2c", 0.25, 0.25, 0.3433], ["Cu", "2a", 0.75, 0.25, 0], ["Te", "2c", 0.25, 0.25, 0.84], ["F", "2b", 0.75, 0.25, 0.5]], "relaxed_in": "r²SCAN", "starting_structure": "a calculated one from the Materials Project"}, "values": {"band_gap_eV": 1.94, "gap_type": "direct", "valence_top_at": "Γ", "conduction_bottom_at": "Γ", "least_direct_gap_eV": 1.94, "band_gap_with_spin_orbit_eV": 1.73, "least_direct_gap_with_spin_orbit_eV": 1.73}, "measured": ["Measured: band gap 2.3 eV.", "Measured: band gap 2.3 eV (298 K, bulk sample).", "Measured: band gap 2.3 eV (P4/nmm, 298 K, bulk)."], "ground_state": {"method": "r²SCAN", "program": "dft", "energy_above_hull_meV_per_atom": 0, "band_gap_eV": 1.23, "band_gap_with_spin_orbit_eV": 1.08, "magnetic_order": "none"}, "run_times": {"this_property": ["HSE06 single point, 2 runs (8 atoms): 8 s (18 k-points) and 26 s (72 k-points) on 16 vCPUs (AMD EPYC).", "HSE06+SOC single point (8 atoms, 18 k-points): 78 s on 16 vCPUs (Intel Xeon).", "Together these used 30 vCPU-minutes."]}}